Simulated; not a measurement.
{"formula": "FeCoPt", "space_group": "P6_3/mmc", "property": "relaxed structure and formation energy", "method": {"name": "r²SCAN", "program": "dft", "known_error": "On magnetic metals in our tests, it missed measured formation enthalpies by 0.08 eV per atom and volumes by 2% on average. Its competing phases and elements may have used any of our builds. Put on one zero, their energies agreed within 0.13 meV per atom in nine of ten, but about one magnetic run in fifty ended in another state."}, "notes": ["A learned potential took the relaxation's first steps, and DFT finished it. No distortion of lower symmetry was looked for, except any that an order of spins or orbitals brings, so the crystal may be unstable against one.", "The values with spin–orbit coupling rest on a further run, with no atom moved and the spins started along c. All the others leave it out.", "The hull is built from a list of measured and predicted phases of these elements, in the same method. Most of those were relaxed by a learned potential and then loosely by DFT, which in a few left the potential's cell as it was.", "In our tests the cohesive energies of 22 transition metals missed by 0.4 eV per atom on average, and a compound carries its elements' errors in proportion.", "The states at the Fermi level are averaged over about 0.1 eV.", "The formation energy is relative to ferromagnetic bcc Fe, ferromagnetic fcc Co (lower in r²SCAN than its usual form) and fcc Pt.", "Our list of phases has no other structure of this formula, so none was compared.", "r²SCAN puts the magnetic metals Cr, Fe and Co too low in energy beside many of their compounds, so one that has been made can seem unstable, most of all where that element is among its competing phases. In our tests, the formation energies of CoSb, Co₂P, Zr₂Co, HfCo₂, FeGe, FeSi and Cr₃Si lay about 0.1 to 0.2 eV per atom above measured ones, but those of Pt's alloys with Cr or Fe (CrPt₃, FePt, FePt₃ and Fe₃Pt) lay about as far below.", "r²SCAN can give a metal moments that are too large, or that the real one lacks, and can choose the wrong order."], "values": {"formation_energy_eV_per_atom": -0.182, "energy_above_hull_meV_per_atom": 86, "cohesive_energy_eV_per_atom": 5.21, "band_gap_eV": 0.0, "states_at_fermi_level_per_eV_per_atom": 0.25, "unenhanced_sommerfeld_coefficient_mJ_per_K2_per_mol_of_atoms": 0.59, "density_g_per_cm3": 13.34, "volume_Å3_per_atom": 12.86, "magnetic_order": "ferromagnetic", "kind_of_order_is_decided_in_this_method": true, "net_moment_μB_per_formula_unit": 5.16, "formation_energy_with_spin_orbit_eV_per_atom": -0.175, "band_gap_with_spin_orbit_eV": 0.0, "states_at_fermi_level_with_spin_orbit_per_eV_per_atom": 0.25, "dimensions_of_bonding": 3, "is_polar": false, "nearest_neighbours_Å": {"Fe–Co": 2.38, "Pt–Pt": 2.61}, "neighbours": {"Fe": "5 Co (3 at 2.38 and 2 at 2.61 Å) and 6 Pt at 2.72 Å", "Co": "5 Fe (3 at 2.38 and 2 at 2.61 Å) and 6 Pt at 2.72 Å", "Pt": "2 Pt at 2.61 Å, 6 Fe at 2.72 Å and 6 Co at 2.72 Å"}, "shortest_distances_of_other_pairs_Å": {"Fe–Fe": 3.54, "Co–Co": 3.54}, "lowest_mixture_of_other_formulas": [{"formula": "FeCoPt2", "space_group": "P4/mmm", "share_of_atoms": 0.667, "formation_energy_eV_per_atom": -0.293, "structure_is_from": "OQMD"}, {"formula": "FeCo", "space_group": "Pm-3m", "share_of_atoms": 0.333, "formation_energy_eV_per_atom": -0.219, "structure_is_from": "the Materials Project"}], "energy_above_that_mixture_meV_per_atom": 86, "lower_form_from_the_search_of_magnetic_orders": {"space_group": "P-3m1", "cell": {"a": 4.135, "c": 5.267}, "sites": [["Fe", "2d", "1/3", "2/3", 0.2067], ["Co", "2d", "1/3", "2/3", 0.7076], ["Pt", "1a", 0, 0, 0], ["Pt", "1b", 0, 0, 0.5]]}}, "structure": {"cell": {"a": 4.128, "c": 5.229}, "sites": [["Fe", "2c", "1/3", "2/3", 0.25], ["Co", "2d", "1/3", "2/3", 0.75], ["Pt", "2a", 0, 0, 0]], "relaxed_in": "r²SCAN", "before_relaxation": {"source": "a calculated one from the Alexandria database", "space_group": "P6_3/mmc", "cell": {"a": 4.144, "c": 5.273}, "sites": [["Fe", "2c", "1/3", "2/3", 0.25], ["Co", "2d", "1/3", "2/3", 0.75], ["Pt", "2a", 0, 0, 0]]}}, "notes_on_the_results": {"notes": ["The search of magnetic orders also led to another form, with space group P-3m1 and 13.00 Å³ per atom, which is 19 meV per atom lower, and which the energy above the hull doesn't count. That form is ferromagnetic, with moments of up to 3.17 μB within atomic spheres.", "Neighbours in that form: Fe has 5 Co (3 at 2.43, 1 at 2.63 and 1 at 2.64 Å) and 6 Pt (3 at 2.62 and 3 at 2.84 Å). Co has 5 Fe (3 at 2.43, 1 at 2.63 and 1 at 2.64 Å) and 6 Pt (3 at 2.63 and 3 at 2.84 Å). Pt1 has 6 Fe at 2.62 Å, 2 Pt at 2.63 Å and 6 Co at 2.84 Å. Pt2 has 6 Co at 2.63 Å, 2 Pt at 2.63 Å and 6 Fe at 2.84 Å. The shortest Fe–Fe distance is 3.23 Å and Co–Co 3.24 Å.", "The other values and the later notes are of the crystal, and not of that form.", "Its electrons could fill whole bands, but these overlap the next by at least 1.56 eV."]}, "run_times": {"relaxation_and_ground_state": ["The learned potential PET-OMat, first guess at the structure, which DFT may not use (6 atoms): 8 s on 4 vCPUs (AMD EPYC).", "r²SCAN single point, 9 runs: from 10 s (6 atoms, 180 k-points, spin-polarised) to 41 s (6 atoms, 1,440 k-points, spin-polarised) on 4 vCPUs (Intel Xeon), summing to 2.9 min.", "r²SCAN single point, 10 runs (12 atoms, spin-polarised): from 6 s (400 k-points, light settings) to 30 s (432 k-points, light settings) on 16 vCPUs, summing to 2.2 min.", "r²SCAN relaxation (6 atoms, 567 k-points, spin-polarised, 6 steps): 25 s on 4 vCPUs (Intel Xeon).", "r²SCAN relaxation, 5 runs (spin-polarised): from 6 s (6 atoms, 1,440 k-points, 4 steps) to 51 s (12 atoms, 324 k-points, 8 steps) on 16 vCPUs, summing to 87 s.", "r²SCAN single point (6 atoms, 800 k-points, spin-polarised, light settings): 61 s on 4 vCPUs (Intel Xeon).", "r²SCAN single point with band energies (6 atoms, 1,440 k-points, bands at 228 k-points, spin-polarised): 8 s on 16 vCPUs (AMD EPYC).", "r²SCAN single point with density of states (6 atoms, 294 k-points, 2,352-point k-mesh for the density of states, spin-polarised): 29 s on 4 vCPUs (Intel Xeon).", "r²SCAN+SOC single point with density of states (6 atoms, 294 k-points, 2,352-point k-mesh for the density of states): 38 s on 16 vCPUs (Intel Xeon).", "Together these used 91 vCPU-minutes."]}}